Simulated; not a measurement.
{"formula": "BaZn2P2", "space_group": "I4/mmm", "property": "orbital make-up of the electronic states", "method": {"name": "r²SCAN, with Löwdin's projections of the states", "program": "our DFT code", "known_error": "In our tests on 61 crystals, our DFT code and VASP agreed within 0.05 eV on a centre and 1 point on a share nine times in ten, but another choice of orbitals often changes a share by 10 to 60% of itself, and typically moves a centre by 0.1 eV, or by 0.3 for an early metal's d and 0.7 for a metal's p."}, "notes": ["Our DFT code projects the states on free atoms' orbitals, made orthogonal by Löwdin's method, and our own script averages over energy, so counts and shares are approximate.", "A shell's centre is the mean energy of the middle 80% of its filled states, over all its element's atoms, and its marks are the means around their 10% and 90% points. Its count includes its share of the bonds, so a formally empty shell has one too.", "In our tests against measurement (in arXiv:1505.05245 and arXiv:2007.11150), r²SCAN put the d states of Zn and Cd 1.6 to 3.2 eV too high.", "Energies are from the valence-band top, and states are counted down to −17 eV. A shell may have gaps between its marks, so its centre is a mean and needn't be a level. Weight in a distant band can pull a mark far out, and the centre too.", "The shares of the highest filled and the lowest empty state are means over any states that are degenerate with them. Those within 0.3 eV can differ, since a flatter band nearby can outweigh that state.", "The rest of the states lies in shells that aren't named, such as most elements' outer s, or in no orbital, as between the atoms. Most metals' empty p shells aren't projected on, so their neighbours' counts and shares take in part of that weight.", "The empty d shell of Ba is projected on for the shares, and not for the counts.", "The d shell of Ba is wide enough to take in part of the neighbours' states, so its weight in the filled states can be too high.", "These states are calculated without spin–orbit coupling, which would split Ba 5p.", "The remaining notes are on the crystal's structure and ground state.", "A real form can lie above another if it is made at high pressure or temperature. DFT can also misrank two forms, as r²SCAN puts rutile above anatase, and hcp Co above bcc."], "caution": "The crystal's structure or ground state is in some doubt; see the notes after the results.", "structure": {"cell": {"a": 4.002, "c": 13.28}, "sites": [["Ba", "2a", 0, 0, 0], ["Zn", "4d", 0, 0.5, 0.25], ["P", "4e", 0, 0, 0.3585]], "relaxed_in": "r²SCAN", "starting_structure": "a measured one from the Crystallography Open Database"}, "values": {"filled_shells": {"Ba 5p": {"electrons_per_atom": 6.0, "centre_eV": -13.96, "lower_mark_eV": -14.3, "upper_mark_eV": -13.2}, "Zn 3d": {"electrons_per_atom": 10.0, "centre_eV": -7.49, "lower_mark_eV": -7.9, "upper_mark_eV": -7.0}, "P 3p": {"electrons_per_atom": 4.8, "centre_eV": -2.78, "lower_mark_eV": -5.9, "upper_mark_eV": -0.9}}, "shares_within_0.3_eV_of_the_valence_band_top_percent": {"P 3p": 88, "Zn 3d": 4, "Ba 5d": 4, "the rest": 3}, "shares_within_0.3_eV_of_the_conduction_band_bottom_percent": {"Ba 5d": 64, "P 3p": 3, "Zn 3d": 1, "the rest": 32}, "shares_of_the_highest_filled_state_percent": {"P 3p": 93, "Zn 3d": 5, "the rest": 3}, "shares_of_the_lowest_empty_state_percent": {"Ba 5d": 63, "Zn 3d": 1, "the rest": 36}}, "ground_state": {"method": "r²SCAN", "program": "our DFT code", "energy_above_hull_meV_per_atom": 25, "magnetic_order": "none"}, "notes_on_the_results": {"notes": ["The highest energy at which Ba 5p holds most of the states is −13.56 eV, and the next band begins 1.20 eV above that.", "The remaining notes are on the crystal's structure and ground state.", "The crystal lies 25 meV per atom above another structure of this formula, one built by analogy with a form of BaZn₂As₂, in space group Pnma.", "In r²SCAN, a gap as narrow as this crystal's is often half the real one, or less."]}, "run_times": {"this_property": ["Our DFT code, r²SCAN single point with density of states, 2 runs (5 atoms, 8×8×8 k-mesh, 15×15×15 k-mesh for the density of states): 19 to 21 s each on 4 vCPUs (Intel Xeon).", "Of these, the runs added for the analysis of the shells used 84 vCPU-seconds.", "Of these, the runs added for the analysis of the band edges used 76 vCPU-seconds."]}}